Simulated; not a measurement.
{"material": "amorphous Si₅₁Ca₄₉ oxynitride with 39% N", "nominal_atomic_percent": {"Ca": 21.65, "N": 21.77, "O": 34.05, "Si": 22.53}, "how_its_cells_were_made": "The learned potential PET-MAD-S 1.6 cooled 6 melts of about 101 atoms (starting temperature 3700 to 4200 K) at 81 to 93 K/ps, with its pressure corrected to DFT's, to 45% of their starting temperature, and then to 300 K in a few ps. VASP, in r²SCAN+rVV10 without spin, then relaxed each glass's atoms and volume at 0 K. Springs kept the hot anions from pairing. So fast a quench leaves more disorder than a real glass has, and the composition may really crystallise or unmix.", "cells": 6, "density": {"method": "The volume that VASP's r²SCAN+rVV10 gave after the learned potential's quench.", "known_error": "It was 4% from the measured density (root mean square) in 45 oxide glasses and dense films.", "g_per_cm3": 2.95}, "thermal_conductivity": {"method": "Calculated by the harmonic theory of Allen and Feldman, in r²SCAN+rVV10 without spin, by our plane-wave PAW DFT code. That relaxed each cell's atoms again at its volume, to 0.003 eV/Å, and found its force constants by perturbation theory, at 500 eV and Γ. They were interpolated to 4×4×4 wavevectors, with the long-ranged forces of the Born charges. A mode's diffusivity sums its couplings to the others by the heat flux, and we gave that sum's delta function a Gaussian's standard deviation of 1.3 meV, which is four spacings of the lower half of the modes. The modes have Bose–Einstein statistics, and the structure is frozen at every temperature. Anharmonicity, the long free paths of sound waves, any electrons' heat and a film's interfaces are left out.", "known_error": "It usually reads low, and it failed its check on films. For about 55 bulk oxide glasses at room temperature, it gave a median 0.8 of the measured value, and 0.65 to 1.1 for eight in ten. About a quarter of those were measured as diffusivities, which we multiplied by our own heat capacities. For 19 oxide and nitride films the median was 0.8 too, but that range was 0.5 to 1.6, and it predicted the changes between one laboratory's films no better than assuming none. In–Zn and In–Ga–Zn oxides read 0.45 to 0.75, and no oxide of Hf or Zr could be checked. Other temperatures are nearly unchecked, and the cold values can be much lower still, as Si₃N₄'s was at 100 K.", "numerical_tests": "In tests on three to fourteen oxide cells each, other k-points, a higher cutoff or HSE06 moved the value at 300 K by under 2%. Twice the atoms moved Al₂O₃'s by 2%, and SiO₂'s by −1 ± 8%. VASP's force constants, with our own sum, agreed within 3% in two cells.", "at_300_k_w_per_m_k": 0.914, "its_standard_error_over_the_cells": 0.02, "by_cell_at_300_k_w_per_m_k": {"1": 0.984, "2": 0.918, "3": 0.923, "4": 0.892, "5": 0.895, "6": 0.875}, "thermal_diffusivity_at_300_k_mm2_per_s": 0.434, "by_temperature_w_per_m_k": {"100 K": 0.474, "150 K": 0.656, "200 K": 0.775, "250 K": 0.856, "300 K": 0.914, "400 K": 0.989, "500 K": 1.03, "600 K": 1.06}}, "minimum_thermal_conductivity": {"method": "Cahill and Pohl's formula, for comparison, with the speeds of sound from Voigt's averages of VASP's r²SCAN+rVV10 elastic constants. For those a learned potential proposed how the ions follow a strain.", "known_error": "For about 75 oxides and nitrides, the value at 300 K was a median 1.0 times the measured one, and 0.7 to 1.6 for eight in ten. Such cells' Young's moduli average about a fifth under the measured ones, so the speeds are probably a tenth low.", "longitudinal_and_transverse_speeds_km_per_s": [6.8, 3.76], "at_300_k_w_per_m_k": 1.2, "at_high_temperature_w_per_m_k": 1.4}, "thermodynamics": {"method": "Our harmonic sums over the same r²SCAN+rVV10 modes of our DFT code, at constant volume.", "known_error": "They weren't checked against measurements. They leave out anharmonicity, expansion, the glass transition and the configurational entropy.", "heat_capacity_j_per_g_k": {"100 K": 0.268, "150 K": 0.42, "200 K": 0.541, "250 K": 0.637, "300 K": 0.713, "400 K": 0.821, "500 K": 0.889, "600 K": 0.933}, "vibrational_entropy_at_300_k_j_per_k_and_mole_of_atoms": 16.3, "zero_point_energy_mev_per_atom": 86.3}, "vibrations": {"method": "Our sums over the same harmonic r²SCAN+rVV10 modes and Allen–Feldman diffusivities of our DFT code, with the cells pooled. A participation ratio is 1 where all atoms share a mode's energy equally.", "known_error": "They weren't checked against measurements. In four cells of various glasses, VASP's wavenumbers agreed within about 5 cm⁻¹ (root mean square). So small a cell describes the lowest band poorly, and overstates a localised mode's participation ratio.", "columns": ["per cent of the modes", "their mean diffusivity in mm²/s", "per cent of the conductivity at 300 K", "their mean participation ratio at Γ", "per cent of the infrared intensity at Γ, by the Born charges of every cell"], "by_wavenumber_per_cm": {"0 to 100": [5.2, 0.897, 15.9, 0.27, 1.0], "100 to 200": [15.7, 0.614, 31.6, 0.34, 3.9], "200 to 300": [16.7, 0.479, 24.5, 0.41, 8.3], "300 to 400": [13.5, 0.33, 12.3, 0.42, 7.2], "400 to 500": [11.6, 0.282, 7.8, 0.39, 9.0], "500 to 600": [8.4, 0.224, 3.8, 0.34, 7.0], "600 to 700": [4.7, 0.124, 0.9, 0.21, 4.0], "700 to 800": [4.9, 0.114, 0.7, 0.17, 10.0], "800 to 900": [7.2, 0.153, 1.1, 0.16, 19.5], "900 to 1000": [6.5, 0.189, 0.9, 0.14, 17.2], "1000 to 1100": [4.0, 0.173, 0.4, 0.08, 8.9], "1100 to 1200": [1.4, 0.093, 0.1, 0.03, 3.4], "1200 to 1300": [0.2, 0.034, 0.0, 0.02, 0.6]}}, "dielectric_response": {"method": "Perturbation theory in r²SCAN+rVV10 by our DFT code, on a shifted 2×2×2 mesh, with the ions' part from the harmonic modes at Γ. One soft mode can dominate that part in a cell, so these are medians over every cell.", "known_error": "These weren't themselves checked against measurements. In 356 oxide cells both constants were a median 2% above those of a method in VASP, whose static constant erred by about 25% against measured oxides. That one was 1.6 to 1.8 times too high for five of nine films with much La or Zr, and only 0.4 to 0.6 of the four highest measured constants, those of Nb₂O₅, SrTa₂O₆, LaLuO₃ and a bismuth borate.", "electronic_dielectric_constant": 3.34, "static_dielectric_constant": 11.7, "mean_born_charges_e": {"Ca": 2.38, "N": -2.31, "O": -2.0, "Si": 2.96}}, "run_times": ["r²SCAN+rVV10 relaxation, perturbation theory with a field and Allen–Feldman sums in our DFT code, 6 runs (99 to 102 atoms): 296 to 495 s each on 16 vCPUs (AMD EPYC)."]}